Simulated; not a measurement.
{"material": "amorphous Zr₅₅Y₄₅ oxide", "family": "amorphous high-κ oxides", "design": {"base": "Y", "second": "Zr", "second_percent": 55, "third": null, "third_percent": 0, "fourth": null, "fourth_percent": 0, "nitrogen": 0}, "nominal_atomic_percent": {"O": 63.96, "Y": 16.22, "Zr": 19.82}, "method": "One cell of this glass, which learned potentials quenched from the melt and DFT then relaxed. One cell's values scatter about the glass's. Springs kept the hot anions from pairing. So fast a quench leaves more disorder than a real glass has, and the composition may really crystallise or unmix. VASP then calculated the cells in r²SCAN+rVV10 at one k-point, without spin. A cell counts as relaxed if no force is over 0.15 eV/Å. A learned potential proposes how the ions follow a strain or a field, and directions in which it slides are pinned. That can leave one cell's modulus a fifth too high. The moduli are Voigt's averages, an upper bound. Neighbours are counted within 1.32 times the cation's usual distance to its three nearest anions, and their means are over the cations. The mean bond length averages each kind of bond's median. The formation energy is from the elements' crystals and molecules, whose runs had their own cutoff and k-meshes, with no correction. The electrons' responses are plain r²SCAN's. The spectrum is of independent electrons on a finer mesh, with the empty bands raised by HSE06's shift. Tauc's line is fitted where α is 30,000 to 200,000 per cm, and no gap is given where it ends well below the cells' lowest transitions. The index is at 633 nm, from ε∞ in a finite field, with that spectrum's dispersion.", "check_against_measurements": {"summary": "Against measurements on dense films and bulk glasses of oxides and oxynitrides, this method's mean error, and its root-mean-square error in a change, were: density 1% low and 5% (45 cases); Young's modulus 18% low and 21% (29 cases); index 1% high and 3% (34 cases); dielectric constant κ 3% low and 37% (76 cases); Tauc gap 13% low and 23% (31 cases, and 1 with no value). Over amorphous materials of all sorts, they were 1% high and 2% for 50 bond lengths, and 1% high and 13% for 53 coordination numbers. No formation energy or thermal conductivity was compared.", "properties": {"density": {"bar": "met", "least_change_taken_as_resolved": "12%"}, "Young's modulus": {"bar": "missed, with an error in a change of 21% (23% among films), against a bar of 11% and 64% for predicting no change", "least_change_taken_as_resolved": "26%"}, "refractive index": {"bar": "missed, with an error in a change of 4.1% among films, against a bar of 3.5% and 19% for predicting no change", "least_change_taken_as_resolved": "7%"}, "dielectric constant κ": {"bar": "missed, with an error in a change of 37% (45% among films), against a bar of 15% and 90% for predicting no change", "least_change_taken_as_resolved": "57%"}, "Tauc gap": {"bar": "missed, with an error in a change of 23%, against a bar of 9% and 39% for predicting no change", "least_change_taken_as_resolved": "26%"}, "mean bond length": {"bar": "missed, with an error in a change of 2.7% among films, against a bar of 2% and 22% for predicting no change", "least_change_taken_as_resolved": "4%"}, "mean coordination number": {"bar": "missed, with an error in a change of 13% (15% among films), against a bar of 10% and 69% for predicting no change", "least_change_taken_as_resolved": "17%"}}}, "known_limit": "In the comparison with measurements, five of nine films with much La or Zr had a calculated κ of 1.6 to 1.8 times the measured one, though two of LaLuO₃ had a third too little. So a rise in κ that comes from adding either may not be real.", "atoms_in_the_cell": {"O": 62, "Y": 16, "Zr": 19}, "density_g_per_cm3": 5.415, "youngs_modulus_gpa": 132.575, "mean_coordination": 6.6, "mean_bond_length_angstrom": 2.218, "formation_energy_ev_per_atom": -3.759, "bulk_modulus_gpa": 100.062, "shear_modulus_gpa": 51.82, "failures": [], "structure_from_the_learned_potential": {"cubic_cell_side_angstrom": 10.851, "positions_angstrom": {"O": [[5.378, 4.572, 3.318], [8.708, 5.237, 5.208], [8.172, 3.571, 2.904], [1.051, 3.531, 5.706], [1.229, 9.333, 8.9], [5.425, 5.899, 0.62], [4.033, 3.562, 0.972], [1.746, 8.931, 6.164], [6.483, 8.273, 3.986], [4.835, 4.886, 9.054], [10.127, 9.898, 2.629], [3.047, 2.061, 4.072], [1.898, 6.176, 6.206], [2.063, 10.743, 0.99], [1.269, 8.138, 1.131], [7.957, 4.405, 8.661], [7.507, 2.102, 5.025], [3.282, 7.24, 2.825], [5.829, 7.372, 9.189], [7.249, 1.993, 7.783], [10.692, 3.19, 9.733], [10.243, 10.847, 10.159], [2.28, 4.023, 8.509], [4.693, 0.87, 10.78], [7.019, 0.146, 9.588], [4.411, 1.899, 7.914], [8.458, 1.472, 1.165], [7.703, 9.116, 0.808], [4.216, 9.116, 5.249], [7.584, 6.406, 2.696], [0.484, 6.828, 9.422], [7.164, 7.092, 6.625], [9.846, 7.231, 1.869], [10.258, 4.478, 7.343], [1.551, 0.901, 7.547], [6.371, 2.974, 10.327], [4.633, 10.224, 2.375], [8.162, 4.667, 0.426], [4.444, 6.566, 5.601], [4.229, 10.055, 7.891], [0.015, 5.126, 0.874], [3.789, 8.722, 10.801], [9.852, 1.667, 7.821], [0.81, 7.275, 4.079], [3.313, 7.067, 8.196], [5.221, 0.611, 5.581], [9.148, 8.226, 4.528], [6.949, 9.615, 7.122], [2.058, 9.642, 3.692], [5.834, 1.774, 2.612], [10.442, 1.74, 3.551], [9.341, 9.025, 8.417], [10.346, 7.164, 6.74], [5.822, 4.235, 6.08], [2.659, 5.891, 0.497], [8.404, 6.897, 9.903], [7.497, 10.531, 3.197], [2.578, 1.989, 10.159], [10.105, 10.091, 6.06], [10.733, 4.835, 3.499], [1.37, 2.429, 1.737], [2.292, 4.76, 2.949]], "Y": [[3.061, 0.016, 6.105], [6.606, 6.047, 4.712], [3.76, 4.998, 7.092], [5.213, 8.119, 7.084], [5.327, 2.657, 4.646], [8.44, 2.072, 9.65], [3.492, 1.517, 1.745], [2.943, 10.723, 9.632], [10.791, 0.748, 1.316], [6.552, 0.213, 0.968], [9.852, 5.245, 9.509], [10.46, 8.468, 10.584], [7.425, 8.834, 9.504], [1.657, 3.835, 0.024], [6.472, 3.587, 1.535], [8.023, 3.631, 6.602]], "Zr": [[5.684, 10.072, 4.071], [8.673, 8.396, 6.506], [1.288, 7.576, 7.754], [4.439, 2.811, 9.673], [4.021, 5.365, 2.093], [2.896, 9.129, 1.825], [9.106, 5.215, 2.166], [0.734, 2.922, 7.762], [8.441, 1.615, 3.384], [10.682, 5.471, 5.545], [1.039, 6.401, 2.144], [3.995, 6.871, 10.103], [8.239, 8.412, 2.668], [6.809, 5.511, 9.822], [1.238, 3.075, 3.712], [10.62, 10.687, 8.033], [6.019, 0.546, 7.705], [2.805, 7.611, 4.87], [0.11, 9.271, 4.362]]}}, "structure_relaxed_by_dft": {"cubic_cell_side_angstrom": 10.835, "positions_angstrom": {"O": [[5.37, 4.549, 3.322], [8.707, 5.225, 5.204], [8.165, 3.538, 2.896], [1.112, 3.536, 5.732], [1.194, 9.333, 8.904], [5.42, 5.874, 0.619], [4.012, 3.56, 0.961], [1.731, 8.934, 6.163], [6.505, 8.244, 4.042], [4.816, 4.903, 9.029], [10.11, 9.919, 2.598], [3.041, 1.982, 4.124], [1.893, 6.17, 6.209], [2.055, 10.734, 0.986], [1.252, 8.127, 1.143], [7.966, 4.384, 8.646], [7.513, 2.073, 5.006], [3.27, 7.233, 2.829], [5.812, 7.368, 9.181], [7.249, 1.972, 7.771], [10.677, 3.168, 9.744], [10.187, 0.041, 10.115], [2.282, 4.06, 8.546], [4.67, 0.901, 10.753], [6.968, 0.132, 9.568], [4.424, 1.989, 7.841], [8.411, 1.473, 1.156], [7.748, 9.097, 0.784], [4.198, 9.103, 5.233], [7.554, 6.381, 2.692], [0.481, 6.827, 9.426], [7.157, 7.069, 6.664], [9.829, 7.214, 1.88], [10.273, 4.478, 7.34], [1.547, 0.899, 7.509], [6.348, 3.011, 10.283], [4.64, 10.175, 2.364], [8.158, 4.658, 0.428], [4.441, 6.554, 5.601], [4.217, 10.078, 7.865], [0.012, 5.11, 0.892], [3.765, 8.698, 10.776], [9.842, 1.7, 7.777], [0.804, 7.265, 4.085], [3.303, 7.085, 8.176], [5.235, 0.597, 5.569], [9.162, 8.207, 4.501], [6.933, 9.611, 7.075], [2.067, 9.635, 3.704], [5.796, 1.768, 2.598], [10.447, 1.727, 3.566], [9.319, 9.017, 8.383], [10.328, 7.171, 6.726], [5.842, 4.223, 6.068], [2.648, 5.892, 0.523], [8.4, 6.886, 9.894], [7.475, 10.495, 3.162], [2.536, 1.971, 10.103], [10.068, 10.104, 6.032], [10.734, 4.811, 3.513], [1.397, 2.425, 1.756], [2.31, 4.738, 2.979]], "Y": [[3.029, 0.056, 6.013], [6.601, 6.011, 4.732], [3.749, 4.966, 7.063], [5.19, 8.116, 7.076], [5.337, 2.64, 4.651], [8.423, 2.064, 9.642], [3.503, 1.509, 1.756], [2.922, 10.689, 9.608], [10.786, 0.78, 1.274], [6.529, 0.184, 0.958], [9.842, 5.234, 9.502], [10.413, 8.46, 10.594], [7.416, 8.816, 9.472], [1.658, 3.832, 0.042], [6.461, 3.584, 1.519], [8.057, 3.589, 6.599]], "Zr": [[5.687, 10.033, 4.081], [8.644, 8.388, 6.473], [1.278, 7.581, 7.755], [4.405, 2.825, 9.642], [4.023, 5.366, 2.107], [2.887, 9.111, 1.814], [9.092, 5.191, 2.181], [0.758, 2.909, 7.774], [8.443, 1.574, 3.362], [10.688, 5.478, 5.548], [1.037, 6.383, 2.16], [3.984, 6.838, 10.081], [8.221, 8.376, 2.661], [6.798, 5.492, 9.794], [1.247, 3.056, 3.738], [10.587, 10.684, 8.001], [5.988, 0.545, 7.676], [2.789, 7.605, 4.871], [0.103, 9.287, 4.339]]}}, "run_times": ["melt and quench on the learned potential PET-MAD-S 1.6 (with VASP's single points, to correct its pressure), 6 runs (97 to 100 atoms): 5,985 to 15,755 s each on 4 vCPUs (AMD EPYC).", "r²SCAN+rVV10 relaxation in VASP, 5 runs (97 to 100 atoms): 374 to 1,231 s each on 16 vCPUs (AMD EPYC, Intel Xeon).", "r²SCAN response to a field in VASP, 3 runs (100 atoms): 1,253 to 2,678 s each on 16 vCPUs (AMD EPYC, Intel Xeon).", "r²SCAN+rVV10 force constants in VASP, 3 runs (100 atoms): 407 to 789 s each on 16 vCPUs (AMD EPYC, Intel Xeon).", "r²SCAN+rVV10 elastic constants in VASP, 5 runs (97 to 100 atoms): 735 to 1,138 s each on 16 vCPUs (AMD EPYC, Intel Xeon).", "HSE06 levels in VASP, 3 runs (100 atoms): 254 to 319 s each on 16 vCPUs (AMD EPYC, Intel Xeon).", "r²SCAN optical spectrum in VASP, 3 runs (100 atoms): 941 to 1,376 s each on 16 vCPUs (AMD EPYC)."]}